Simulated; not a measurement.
{"formula": "CeHS", "space_group": "P6_3/mmc", "property": "effective masses", "method": {"name": "r²SCAN without spin–orbit coupling or phonons, as the bare bands' conductivity masses, averaged over each edge's carriers at 300 K", "program": "The DFT code and BoltzTraP2 26.3.1"}, "notes": ["A carrier's mass is the harmonic mean over directions.", "The distance to the next band is the least at one k-point, among the states within 0.1 eV of the edge.", "The masses are averaged over magnetic domains.", "A density-of-states mass is that of one band with both spins which would hold as many carriers.", "The moments are held in their order, which a real crystal may have lost at 300 K. Another order, even of nearly the same energy, can halve or double a heavy mass.", "The remaining notes are on the crystal's structure and ground state.", "r²SCAN leaves the 4f electron of trivalent Ce at the Fermi level, which can make an insulator a metal. A partly filled 4f shell has several states in r²SCAN, and a calculation can end in one that is up to 0.1 eV per atom above the lowest.", "Beside the open 4f shell of trivalent Ce, Eu or Yb, the gap in r²SCAN usually opens at the 4f levels, and was 4 to 8 times too narrow in our tests on five oxides.", "r²SCAN can choose the wrong magnetic order, or give one to a crystal that really has none."], "caution": "Some of these results are doubtful; see the notes after them.", "values": {"electron_mass_mₑ": 0.56, "electron_masses_by_direction_mₑ": {"in the ab plane": 0.55, "along c": 0.57}, "electron_density_of_states_mass_mₑ": 0.34, "effective_density_of_conduction_states_at_300_K_per_cm3": 4.9e+18, "conduction_bottom_at": "Γ", "distance_to_the_next_conduction_band_of_its_spin_eV": 0.44, "distance_to_the_conduction_bottom_of_the_other_spin_eV": 0.23, "hole_mass_mₑ": 5.8, "hole_masses_by_direction_mₑ": {"in the ab plane": 8.7, "along c": 3.5}, "hole_density_of_states_mass_mₑ": 6.5, "effective_density_of_valence_states_at_300_K_per_cm3": 4.2e+20, "valence_top_at": "M", "distance_to_the_next_valence_band_of_its_spin_eV": 0.06, "distance_to_the_valence_top_of_the_other_spin_eV": 2.24}, "structure": {"cell": {"a": 3.987, "c": 7.575}, "sites": [["Ce", "2c", "1/3", "2/3", 0.25], ["H", "2d", "1/3", "2/3", 0.75], ["S", "2a", 0, 0, 0]], "relaxed_in": "r²SCAN", "starting_structure": "a calculated one from the Alexandria database"}, "ground_state": {"method": "r²SCAN", "program": "dft", "energy_above_hull_meV_per_atom": 0, "magnetic_order": "ferromagnetic", "kind_of_order_is_decided_in_this_method": false}, "notes_on_the_results": {"notes": ["HSE06 puts the valence top at Γ, so the holes' masses may differ from these.", "The gap of these bands, 0.19 eV, is well under HSE06's, 2.06, so their edges may be other states than the real ones, or have other shapes.", "The conduction band may be cerium's 4f, which r²SCAN misplaces.", "The remaining notes are on the crystal's structure and ground state.", "The magnetic order is undecided, since the lowest states are too close to rank with confidence.", "The gap depends on the order: in r²SCAN and on the same k-points, another state, with opposed spins and no net moment, has a gap that is 0.23 eV wider.", "A distortion to a lower symmetry strains the crystal by up to 0.4% and shifts atoms by up to 0.02 Å, which is averaged out in the structure that is given."], "on_the_method": {"known_error": "We have no test on magnets or on bands as narrow as its holes', whose masses depend strongly on the functional, and whose real carriers often hop as small polarons."}}, "run_times": {"this_property": ["r²SCAN single point with band energies, 2 runs (6 atoms, 400 k-points, spin-polarised): 59 s (bands at 46 k-points) and 79 s (bands at 101 k-points) on 4 vCPUs (Intel Xeon).", "r²SCAN single point with band energies, 4 runs (6 atoms, 400 k-points, spin-polarised): from 18 s (bands at 292 k-points) to 34 s (bands at 320 k-points) on 16 vCPUs, summing to 92 s.", "BoltzTraP2, band interpolation and Boltzmann transport (6 atoms, 5 bands, 568 irreducible k-points): 38 s on 4 vCPUs (AMD EPYC).", "Together these used 36 vCPU-minutes."]}}